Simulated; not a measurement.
{"formula": "Hf5Sn4", "space_group": "P6_3/mcm", "property": "orbital make-up of the electronic states", "method": {"name": "r²SCAN, with Löwdin's projections of the states", "program": "our DFT code", "known_error": "In our tests on 61 crystals, our DFT code and VASP agreed within 0.05 eV on a centre and 1 point on a share nine times in ten, but another choice of orbitals often changes a share by 10 to 60% of itself, and typically moves a centre by 0.1 eV, or by 0.3 for an early metal's d and 0.7 for a metal's p."}, "notes": ["Our DFT code projects the states on free atoms' orbitals, made orthogonal by Löwdin's method, and our own script averages over energy, so counts and shares are approximate.", "A shell's centre is the mean energy of the middle 80% of its filled states, over all its element's atoms, and its marks are the means around their 10% and 90% points. Its count includes its share of the bonds, so a formally empty shell has one too.", "Energies are from the Fermi level, and states are counted down to −17 eV. A shell may have gaps between its marks, so its centre is a mean and needn't be a level. Weight in a distant band can pull a mark far out, and the centre too.", "Densities of states are of both spins, and are converged to about 5%, except beside narrow peaks and in dips. Those at the Fermi level are averaged over about 0.1 eV, so beside a steep edge they take in its tail.", "The rest of the states lies in shells that aren't named, such as most elements' outer s, or in no orbital, as between the atoms. Most metals' empty p shells aren't projected on, so their neighbours' counts and shares take in part of that weight.", "These states are calculated without spin–orbit coupling, which would split Hf 5d and Sn 5p."], "caution": "The crystal's structure or ground state is in some doubt; see the notes after the results.", "values": {"filled_shells": {"Hf 5d": {"electrons_per_atom": 3.2, "centre_eV": -1.97, "lower_mark_eV": -6.0, "upper_mark_eV": -0.4}, "Sn 5s": {"electrons_per_atom": 1.3, "centre_eV": -8.01, "lower_mark_eV": -9.9, "upper_mark_eV": -4.4}, "Sn 5p": {"electrons_per_atom": 2.9, "centre_eV": -3.04, "lower_mark_eV": -6.3, "upper_mark_eV": -1.0}}, "states_at_the_fermi_level_per_eV_per_atom": 0.41, "mean_states_per_eV_per_atom_in_ranges_from_the_fermi_level": {"−1.5 to 0 eV": 0.73, "−0.3 to 0 eV": 0.53, "0 to 0.3 eV": 0.38, "0 to 1.5 eV": 0.43}, "shares_at_the_fermi_level_percent": {"Hf 5d": 80, "Sn 5p": 13, "Sn 5s": 1, "the rest": 5}, "states_at_the_fermi_level_per_eV_per_atom_of_its_element": {"Hf 5d": 0.6, "Sn 5s": 0.011, "Sn 5p": 0.12}}, "structure": {"cell": {"a": 8.732, "c": 5.883}, "sites": [["Hf", "4d", "1/3", "2/3", 0], ["Hf", "6g", 0.2815, 0, 0.25], ["Sn", "2b", 0, 0, 0], ["Sn", "6g", 0.6127, 0, 0.25]], "relaxed_in": "r²SCAN", "starting_structure": "a calculated one from the Materials Project"}, "ground_state": {"method": "r²SCAN", "program": "our DFT code", "energy_above_hull_meV_per_atom": 0, "magnetic_order": "none"}, "notes_on_the_results": {"notes": ["Within 1.5 eV of the Fermi level the density of states, per eV and atom and averaged over about 0.1 eV, is highest (0.94) at −0.85 eV. Within 1.5 eV of the Fermi level it is lowest (0.28) at +0.35 eV.", "The remaining notes are on the crystal's structure and ground state.", "Learned potentials relaxed some other structures of this formula and put them higher, and DFT didn't calculate them, so one may still be lower."]}, "run_times": {"this_property": ["Our DFT code, r²SCAN single point with density of states (18 atoms, 150 k-points, 891-point k-mesh for the density of states): 52 s on 16 vCPUs (AMD EPYC)."]}}